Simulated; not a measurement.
{"formula": "BiCuS2", "space_group": "Pnma", "property": "point defect", "of": {"defect": "interstitial Bi"}, "method": {"name": "HSE06 supercell at one k-point, with the atoms held where r²SCAN+rVV10 left them after a search in PBEsol, and corrected for its size", "program": "VASP 6.6.1, with our DFT code for the band gap and the permittivities, and pydefect 0.10.1 for the correction", "known_error": "This sort of defect wasn't checked systematically, but donors' levels deeper than 0.1 eV were 0.3 eV from measured ones on average, and anion vacancies' 0.5 eV."}, "notes": ["Charges from +3 to +1 were calculated, in a supercell of 64 atoms whose images lie 9.9 Å apart. There, at one mean-value k-point, away from Γ, VASP relaxed twelve defect structures with PBEsol, and then, with r²SCAN+rVV10, the best at each charge that the defect held. A relaxation stops, often at its first step in the second functional, once it is predicted to gain under 4 meV more in the first or 8 meV in the second, and that gain is counted. One that runs out of steps may have up to 50 meV left. The size correction (after Kumagai and Oba) uses a static permittivity of 17 to 38 by axis.", "Only its likeliest places were calculated, so a lower one may have been missed. Only the nearest neighbours are listed, so longer bonds may be left out.", "The remaining notes are on the crystal's structure and ground state.", "r²SCAN+rVV10 puts Cu's and Ag's filled d levels too high, so such a compound's gap is typically 0.6 to 1.1 eV too narrow, and can close.", "With spin–orbit coupling a gap in r²SCAN+rVV10 is usually too narrow, so it needn't be nearer the real one than the gap without."], "caution": "Some of these results are doubtful; see the notes after them.", "values": {"host_band_gap_eV": 1.3, "stable_charges": null, "transition_levels": [{"charges": "+3/+1", "above_valence_band_eV": 0.58, "below_conduction_band_eV": 0.72}, {"charges": "+1/0", "above_valence_band_eV": null, "below_conduction_band_eV": null}]}, "structure": {"cell": {"a": 6.18, "b": 3.891, "c": 14.362}, "sites": [["Bi", "4c", 0.2323, 0.25, 0.0623], ["Cu", "4c", 0.2443, 0.25, 0.8285], ["S", "4c", 0.1389, 0.25, 0.4011], ["S", "4c", 0.377, 0.25, 0.6804]], "relaxed_in": "r²SCAN+rVV10", "starting_structure": "a measured one from the Crystallography Open Database"}, "ground_state": {"method": "r²SCAN+rVV10", "program": "our DFT code", "energy_above_hull_meV_per_atom": 0, "magnetic_order": "none"}, "notes_on_the_results": {"notes": ["VASP then ran HSE06 on three of the defect's structures and on the perfect cell, with the atoms held. Those are the states that were stable in r²SCAN or might become so, and the hybrid hasn't tested any other charge. The valence-band top is the perfect cell's highest level, moved by r²SCAN's step from its k-point to the true top, and the gap of 1.3 eV is HSE06's by our DFT code. These values leave out spin–orbit coupling, which narrows the ground state's gap by 0.17 eV.", "The study in r²SCAN has these doubts. No charge more negative than +1 was calculated. The defect may rearrange again to take more carriers, so which of those are stable isn't known. The hybrid ran only on its structures, so a level beside a charge of 0 isn't settled here either.", "As the Fermi level rises through the gap, the defect's charge seems to go from +3 to +1, then 0. (+3/+1) lies 0.58 eV above the valence-band top and 0.72 eV below the conduction-band bottom. It takes more than one electron at once (negative U), and there the charge +2 lies 0.24 eV higher. (+1/0) is shallow: no supercell had that charge, and a hydrogen-like model with a calculated band mass of 0.53 free-electron masses binds it by roughly 0.015 eV. No negative state was found to be stable in the gap.", "Counting from the valence-band top, the study from r²SCAN+rVV10's energies, in the same gap, has (+3/+1) at 0.69 eV; (+1/0) shallow, about 0.015 eV from the conduction-band bottom by a hydrogen-like model. Not all of that study's levels are settled.", "At a charge of +3, it has 6 S at 2.70 to 2.91 Å and 2 Cu at 2.88 Å, and 2 Cu atoms have moved 0.9 to 1.0 Å away from it. At a charge of +1, it has 5 S at 2.66 to 2.95 Å, 4 Cu at 2.98 to 3.03 Å and 1 Bi at 2.99 Å, and one S atom has moved 0.8 Å away from it.", "No run was made at a charge of 0, so a deeper state there isn't ruled out. No run was made at a negative charge, since the search stops where PBEsol shows no level of the defect's own for more electrons, so such a state isn't ruled out. The search stops at a charge of +3, though the defect has more electrons to lose. So a level may be missing where the Fermi level is low."]}, "run_times": {"this_property": ["Our DFT code, r²SCAN single point, 2 runs (16 atoms): 7 s (24 k-points) and 14 s (112 k-points) on 4 vCPUs (AMD EPYC).", "Our DFT code, r²SCAN single point with band energies, 2 runs (16 atoms, 80 k-points): 9 s (bands at 52 k-points) and 12 s (bands at 103 k-points) on 16 vCPUs (AMD EPYC).", "Our DFT code, r²SCAN single point with band energies, 2 runs (16 atoms): 16 s (80 k-points, bands at 22 k-points) and 18 s (64 k-points, bands at 4 k-points) on 4 vCPUs (AMD EPYC).", "Our DFT code, HSE06 single point with band energies (16 atoms, 64 k-points, bands at 5 k-points): 2.5 min on 32 vCPUs (AMD EPYC).", "Our DFT code, r²SCAN DFPT Γ-point phonons, permittivity and Born charges with their ground state (16 atoms, 80 k-points, 288-point k-mesh for the density and further k-points of its own for the field's response): 4.0 min on 16 vCPUs (AMD EPYC).", "pydefect, finite-size charge corrections, 18 runs: 2 to 3 s each on 4 vCPUs, summing to 47 s.", "Its runs, timed or not, include those on the perfect crystal, and the semilocal search for the defect's structures."]}}